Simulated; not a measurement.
{"formula": "KTlF4", "space_group": "P3_1", "property": "spin–orbit splittings at the band edges", "method": {"name": "r²SCAN with spin–orbit coupling", "program": "dft", "known_error": "In our tests on 11 semiconductors with no atom heavier than tellurium, r²SCAN's split-off energies were typically 5% under the measured ones (in Carrier and Wei, arXiv:cond-mat/0403409), while its gaps are usually too narrow, and its spin splittings have had only one test against measurement (Sakano et al., arXiv:1205.3005)."}, "notes": ["The bands, and so the gap, were made self-consistent with spin–orbit coupling, with no atom moved.", "Coordinates of k are in the reciprocal axes of the conventional cell.", "The remaining notes are on the crystal's structure and ground state.", "The gap of a halide in r²SCAN is typically 25 to 35% too narrow, by our tests."], "structure": {"cell": {"a": 8.067, "c": 10.193}, "sites": [["K", "3a", 0.0103, 0.1774, 0], ["K", "3a", 0.4999, 0.1488, 0.9761], ["Tl", "3a", 0.1533, 0.494, 0.6491], ["Tl", "3a", 0.3414, 0.3097, 0.319], ["F", "3a", 0.005, 0.6138, 0.7615], ["F", "3a", 0.0547, 0.1909, 0.2593], ["F", "3a", 0.077, 0.7316, 0.1989], ["F", "3a", 0.1296, 0.639, 0.4607], ["F", "3a", 0.2176, 0.0122, 0.4141], ["F", "3a", 0.2111, 0.6016, 0.9804], ["F", "3a", 0.4635, 0.1418, 0.2284], ["F", "3a", 0.5351, 0.1602, 0.7224]], "relaxed_in": "r²SCAN", "starting_structure": "a calculated one from the Materials Project"}, "values": {"r²SCAN_gap_without_the_coupling_eV": 3.15, "r²SCAN_gap_with_the_coupling_eV": 3.13, "valence_top_at": "near k = (0.46, 0, 0.13)", "conduction_bottom_at": "Γ", "valence_spin_splitting_meV": 8, "valence_spin_splitting_coefficient_α_eV_Å": 0.06, "conduction_spin_splitting_meV": 0, "conduction_spin_splitting_coefficient_α_eV_Å": "under 0.05"}, "ground_state": {"method": "r²SCAN", "program": "dft", "energy_above_hull_meV_per_atom": 0, "magnetic_order": "none"}, "notes_on_the_results": {"notes": ["Without the coupling, neither edge is a threefold level that lies clear of the other bands, so no split-off energy is given.", "Spins at the valence edge: the band's two branches lie 8.4 meV apart. The edge lies 0.086 Å⁻¹ from M, where time reversal makes them meet, and 2.3 meV higher than the band there. Near M they part by 2αk, with a linear coefficient α of 0.06 eV Å roughly along [3 1 −3], under 0.05 roughly along [1 2 0], and next to nothing at right angles to both. The spins point towards the point or away from it, in a radial pattern, one way where k lies roughly along [1 −3 1] and the other way where it lies across that. Their component along any one axis makes up at most 76% of their squared length, with each direction of k weighted by its splitting squared. The points that are equivalent to it, or nearly, have other axes, and over them all the share is 60%. Rashba's pattern makes up 11% of the spins' squared length, with the same weights.", "Spins at the conduction edge: the band's two branches lie within 1 meV of each other. Near Γ they have no splitting that is linear in k, or one with a coefficient under 0.05 eV Å. The fit gives about 0.011, which is too small to be resolved here."]}, "run_times": {"this_property": ["r²SCAN+SOC single point with band energies (36 atoms, 18 k-points, with a search for the band edges over many further k-points): 2.0 min on 16 vCPUs (AMD EPYC)."]}}